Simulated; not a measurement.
{"formula": "Ba2Mg2As3", "space_group": "C2/m", "property": "electric field gradients and quadrupole couplings", "method": {"name": "r²SCAN+rVV10", "program": "dft", "known_error": "In our tests on 74 crystals, 83 quadrupole couplings of various elements lay typically 10% from the measured ones, and within 25% four times in five, though small ones can be far off."}, "notes": ["The gradients are for atoms at rest. Vzz is the tensor's principal value of largest size. A coupling is the size of eQVzz/h, for the isotope's tabulated quadrupole moment Q (Stone, IAEA, INDC(NDS)-0833, 2021). A site's number counts its element's sites in the structure's order."], "caution": "The crystal's structure or ground state is in some doubt; see the notes after the results.", "values": {"sites": {"Ba1": {"Vzz_1e21_V_per_m2": 5.35, "asymmetry": 0.49, "isotope": "137Ba", "quadrupole_coupling_size_MHz": 30.5, "highest_NQR_line_MHz": 15.9}, "Ba2": {"Vzz_1e21_V_per_m2": -6.37, "asymmetry": 0.66, "isotope": "137Ba", "quadrupole_coupling_size_MHz": 36.4, "highest_NQR_line_MHz": 19.5}, "Mg1": {"Vzz_1e21_V_per_m2": 0.71, "asymmetry": 0.69, "isotope": "25Mg", "quadrupole_coupling_size_MHz": 3.42, "highest_NQR_line_MHz": 0.954}, "Mg2": {"Vzz_1e21_V_per_m2": 1.02, "asymmetry": 0.42, "isotope": "25Mg", "quadrupole_coupling_size_MHz": 4.9, "highest_NQR_line_MHz": 1.42}, "As1": {"Vzz_1e21_V_per_m2": 1.91, "asymmetry": 0.73, "Vzz_axis": "at 58° to its shortest bond (to Mg)", "isotope": "75As", "quadrupole_coupling_size_MHz": 14.3, "highest_NQR_line_MHz": 7.78}, "As2": {"Vzz_1e21_V_per_m2": -3.82, "asymmetry": 0.75, "Vzz_axis": "at 72° to its shortest bond (to Mg)", "isotope": "75As", "quadrupole_coupling_size_MHz": 28.8, "highest_NQR_line_MHz": 15.7}, "As3": {"Vzz_1e21_V_per_m2": 29.9, "asymmetry": 0.34, "Vzz_axis": "towards a neighbouring As", "isotope": "75As", "quadrupole_coupling_size_MHz": 225, "highest_NQR_line_MHz": 115}}}, "structure": {"cell": {"a": 17.202, "b": 4.517, "c": 12.689, "beta": 126.27}, "sites": [["Ba", "4i", 0.113, 0, 0.4607], ["Ba", "4i", 0.2294, 0, 0.8311], ["Mg", "4i", 0.0856, 0, 0.1509], ["Mg", "4i", 0.4642, 0, 0.1825], ["As", "4i", 0.109, 0, 0.9583], ["As", "4i", 0.3507, 0, 0.7058], ["As", "4i", 0.4325, 0, 0.3802]], "relaxed_in": "r²SCAN+rVV10", "starting_structure": "a calculated one, made by putting other elements into a structure from the Materials Project or the Crystallography Open Database and relaxing it with the learned potential PET-OMat"}, "ground_state": {"method": "r²SCAN+rVV10", "program": "dft", "energy_above_hull_meV_per_atom": 8, "magnetic_order": "none"}, "notes_on_the_results": {"notes": ["By Löwdin's projections, As1's p orbital along the axis of Vzz holds 1.51 electrons, and the two across it 1.55 each on average; As2's p orbital along the axis of Vzz holds 1.51 electrons, and the two across it 1.51 each on average; As3's p orbital along the axis of Vzz holds 0.97 electrons, and the two across it 1.47 each on average. These counts move charge from anions to cations, so they compare only between sites with like neighbours, and to about 0.03 electron. In our tests such counts followed large changes of a gradient, but not always those of about 10%.", "The remaining notes are on the crystal's structure and ground state.", "At its size, the gap in r²SCAN+rVV10 is typically 20 to 40% too narrow, by our tests, and can be under half the real one."]}, "run_times": {"this_property": ["r²SCAN+rVV10 single point with electric field gradients (14 atoms, 108 k-points): 13 s on 16 vCPUs (AMD EPYC).", "r²SCAN+rVV10 single point (14 atoms, 108 k-points): 18 s on 16 vCPUs (AMD EPYC).", "Together these used 8.3 vCPU-minutes."]}}